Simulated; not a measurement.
{"formula": "Pd6AuAl2", "space_group": "Fmmm", "property": "optical response and colour of a metal", "method": {"name": "r²SCAN", "program": "dft", "known_error": "In our tests on 21 metals, its reflectance near 633 nm missed the measured one by 4 percentage points in the median, but by 19 to 28 in copper, TiN and AuAl₂, and in an earlier test by 38 in VN."}, "notes": ["The spectrum is that of independent particles, without local fields or spin–orbit coupling. The free electrons' damping isn't calculated, but taken as 0.1 eV. The transitions between bands are smeared by 0.1 eV, and their lifetimes, which would smooth peaks and dips, are left out.", "A reflectance is a flat surface's at normal incidence, and the colour is that of its mirror reflection in daylight. They and ε are means over polarisations. The film is free-standing and has that mean ε, and the sunlight is AM1.5G. The sphere is far smaller than the wavelength, and a value for a range is a mean over photon energy.", "The lowest plasmon is taken as the first energy at which ε₁ rises through zero with an ε₂ under 2, or under 5 if that zero is sharp."], "values": {"unscreened_plasma_energy_of_free_electrons_eV": 6.16, "least_unscreened_plasma_energy_over_polarisations_eV": 5.97, "polarisation_of_plasmon_and_onset": "none, as they are those of the mean ε", "lowest_plasmon_eV": null, "interband_onset_eV": null, "reflectance_percent": {"450 nm": 52, "550 nm": 58, "633 nm": 62, "650 nm": 63}, "permittivity_at_633_nm": {"ε1": -7.7, "ε2": 15}, "interband_ε2": {"0.5 eV": 43, "0.75 eV": 31, "1 eV": 27, "1.25 eV": 22, "1.5 eV": 19, "2 eV": 14, "3 eV": 9.3, "5 eV": 4.9}, "plasmonic_quality_−ε1/ε2_at_633_nm": 0.53, "colour_CIELAB": {"L*": 81, "a*": 1, "b*": 6, "C*": 6}, "sunlight_absorbed_by_an_opaque_piece_percent": 34, "daylight_through_a_10_nm_film_percent": 31, "width_of_hyperbolic_range_eV": 0.0, "absorption_of_a_small_sphere_in_water_um2_per_um3": {"400 to 700 nm": 22, "700 to 1350 nm": 5.1}, "mean_interband_ε2_from_800_to_2500_nm": 27}, "structure": {"cell": {"a": 4.153, "b": 10.382, "c": 12.427}, "sites": [["Pd", "8h", 0, 0.3342, 0], ["Pd", "16m", 0, 0.1525, 0.1748], ["Au", "4a", 0, 0, 0], ["Al", "8i", 0, 0, 0.3422]], "relaxed_in": "r²SCAN", "starting_structure": "a calculated one from the Alexandria database"}, "ground_state": {"method": "r²SCAN", "program": "dft", "energy_above_hull_meV_per_atom": 37, "magnetic_order": "none"}, "notes_on_the_results": {"notes": ["The free electrons' plasma energy is 6.16 eV (6.0 along a, 6.5 along b and 6.0 along c). The mean ε₁ first rises through zero at 4.94 eV, but with an ε₂ of 4.9 that is too damped to count as a plasmon. With such a loss a zero counts only if its width is under a fifth of its energy, and this one's width is more than that energy. The mean ε has no plasmon up to 24 eV.", "The mean ε₂ of the transitions between bands is already over 1 at 0.3 eV, the lowest energy that is looked at, so no onset is given.", "At 633 nm, depending on the polarisation, it reflects 61% along a, 59% along b and 65% along c, a contrast of 6 points.", "The absorption of a small sphere of it in water has no strong, clear peak between 0.5 and 5 eV, but rises to 71 μm² per μm³ by 5 eV. The sphere's plasmon needs ε₁ near −3.5 and a small ε₂.", "From 4.71 eV to 5.46 eV, ε₁ is negative for one polarisation and positive for another. But to count as hyperbolic it has to be larger in size than ε₂ in both, and no such range is 0.05 eV wide. Within that stretch it comes nearest at 5.02 eV, where ε is 0.40 + 5.3i along a, −0.37 + 4.5i along b and 0.39 + 4.8i along c."]}, "run_times": {"this_property": ["r²SCAN single point with independent-particle optics (9 atoms, 648 k-points, 140 bands, k·p interpolation between the k-points): 3.5 min on 4 vCPUs (Intel Xeon)."]}}